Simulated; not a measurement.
{"formula": "C13H14Cl2CoN2", "space_group": "P2_1/m", "property": "band gap and magnetic moments under pressure", "method": {"name": "r²SCAN+rVV10, from cells of slightly less and more volume with the shape and atoms relaxed, at 0 K", "program": "dft", "known_error": "In our tests of r²SCAN on nine mostly stiff crystals without moments, the gap's dE/d ln V was on average 1.0 eV from the measured one and its dE/dP 7 meV per GPa, though a soft crystal's error per GPa can be many times that, and those tests say nothing of a magnet's slopes."}, "notes": ["Its molecules, chains or layers are only weakly bound to one another, so the modulus, and any slope per GPa, is rough.", "The remaining notes are on the crystal's structure and ground state.", "Without a U, the gap in r²SCAN+rVV10 of a compound with moments on an open d shell can be several times too narrow.", "r²SCAN+rVV10 can choose the wrong magnetic order, or give one to a crystal that really has none."], "caution": "Some of these results are doubtful; see the notes after them.", "structure": {"cell": {"a": 5.021, "b": 12.782, "c": 10.266, "beta": 92.75}, "sites": [["N", "4f", 0.2558, 0.1187, 0.239], ["H", "2e", 0.0253, 0.25, 0.8379], ["H", "2e", 0.888, 0.25, 0.6767], ["H", "4f", 0.0279, 0.1475, 0.0698], ["H", "4f", 0.1821, 0.5807, 0.4476], ["H", "4f", 0.2706, 0.0043, 0.9049], ["H", "4f", 0.2903, 0.155, 0.6038], ["H", "4f", 0.4168, 0.1487, 0.7678], ["H", "4f", 0.4607, 0.0778, 0.4095], ["Co", "2e", 0.4689, 0.25, 0.2192], ["C", "2e", 0.076, 0.25, 0.7354], ["C", "4f", 0.056, 0.0954, 0.1525], ["C", "4f", 0.0695, 0.0556, 0.7253], ["C", "4f", 0.1099, 0.5101, 0.8327], ["C", "4f", 0.1415, 0.5312, 0.3631], ["C", "4f", 0.2342, 0.1512, 0.7056], ["C", "4f", 0.2967, 0.0557, 0.3427], ["Cl", "2e", 0.5558, 0.25, 0.0077], ["Cl", "2e", 0.763, 0.25, 0.3909]], "relaxed_in": "r²SCAN+rVV10", "starting_structure": "a measured one from the Crystallography Open Database"}, "values": {"gap_slope_with_pressure_meV_per_GPa": -45.7, "gap_slope_with_log_volume_eV": 0.55, "least_direct_gap_slope_with_log_volume_eV": 0.5, "log_moment_slope_with_log_volume": 0.01, "hydrostatic_bulk_modulus_GPa": 11.9}, "ground_state": {"method": "r²SCAN+rVV10", "program": "dft", "energy_above_hull_meV_per_atom": 167, "band_gap_eV": 1.97, "magnetic_order": "antiferromagnetic", "kind_of_order_is_decided_in_this_method": false}, "notes_on_the_results": {"notes": ["With 2% less and more volume (steps of 0.02 in ln V), and the shape and atoms relaxed, in the same magnetic order, the pressure changes by +0.26 and −0.22 GPa, which is a bulk modulus of 11.9 GPa. Each 1% of volume changes a by 0.60%, b by 0.11% and c by 0.30%, and the angles too.", "The r²SCAN+rVV10 gap changes by −11 meV when squeezed and by +11 meV when stretched, so dE/d ln V is 0.55 eV and dE/dP is −45.7 meV per GPa.", "The least direct gap changes by −10 meV when squeezed and by +10 meV when stretched, so its dE/d ln V is 0.50 eV and its dE/dP is −41.7 meV per GPa.", "The integral of the spin density's size, which is 0.09 μB per atom, changes by −0.01% when squeezed and by +0.02% when stretched, so d ln m/d ln V is 0.01.", "A slope of under 1 eV in the volume is within the method's error, so even its sign is unsure.", "The remaining notes are on the crystal's structure and ground state.", "Its volume ends 7% smaller than in the measured structure from which it began. The calculation leaves out thermal and zero-point expansion.", "The magnetic order is undecided, since the lowest states are too close to rank with confidence."]}, "run_times": {"this_property": ["r²SCAN+rVV10 relaxation in a fixed cell, 9 runs (64 atoms, 64 k-points, spin-polarised): from 2.3 min (1 step) to 8.2 min (8 steps) on 16 vCPUs, summing to 45 min.", "r²SCAN+rVV10 single point with band energies, 3 runs (64 atoms, 64 k-points, bands at 33 k-points, spin-polarised): 47 to 98 s each on 16 vCPUs, summing to 3.8 min.", "Together these used 13 vCPU-hours."]}}